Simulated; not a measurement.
{"step": "Si• + H₂O → Si–OH + H", "site": "a dangling bond on Si, backed by three Si (a centre of the Pb family)", "place": "0.9 Å into the Si from interface 1, Si(110) under SiO₂", "stack": "SiO₂ on Si(110)", "series": ["a molecule that passivates one dangling bond and frees an H atom (at H121, a dangling bond on Si, backed by three Si (a centre of the Pb family)) in a stack of SiO₂ on Si(110), by the molecule", "the step X• + H₂O → X–OH + H (X is the site's own atom), at the dangling bonds in a stack of SiO₂ on Si(110)", "X• + H₂O → X–OH + H (X is the site's own atom), at the dangling bond that H121 leaves in a stack of SiO₂ on Si(110), and in stacks of the same bonding, by the channel's share of Ge"], "model": "The clean cell has 231 atoms and is 10.9 × 11.5 Å in the plane. It repeats 19 Å of Si and 12 Å of amorphous SiO₂, with no vacuum. In the plane the Si has r²SCAN's lattice constant (a = 5.444 Å). The film is one small, fully bonded network of about 2.3 g/cm³, which stands in for the glass. The channel's atoms with one, two and three bonds to O number 10, 1 and 0 at interface 1, and 10, 0 and 0 at interface 2. The cell is one of 48 networks that were annealed by switching bonds under a model of springs, with six H atoms on chosen sorts of site. The learned potential PET-MAD relaxed the lowest, and r²SCAN chose among eight for a low energy, a clean gap, a small field in the channel and a usual density. The cell was aged until 47 anneals and pushes with PET-MAD proposed nothing that r²SCAN put 0.01 eV lower. r²SCAN then relaxed its atoms and its period. A real interface has many local structures, and this is only one.", "method": "Plane-wave PAW DFT in our DFT code, with waves that fade out about a cutoff of 510 eV and end at 561, the one k-point (¼, ¼, ¼) and 0.01 eV of Gaussian smearing. A model of springs sketched routes for this step, with its possible partners and the sides from which they meet. PET-MAD and another learned potential followed those, and proposed 8 routes. The meta-GGA r²SCAN took a single point at each one's top, and relaxed the ends of each, with all atoms free in a fixed lattice. It ran a climbing-image nudged elastic band of five inner images on 5 of them, and the one with about the lowest top is given, with a preference for the named bonds and for low ends. The screened hybrid HSE06 then relaxed that route's ends and band again. The values in the double range-separated hybrid HISS and the long-range corrected hybrid LC-ωPBE are single points on HSE06's structures. The values in r²SCAN+rVV10 and the GGA RPBE are single points on r²SCAN's structures. The periodic images of each stage's fitted dipole are removed by this study's own model of layered dielectrics. Every functional's start, top and end were solved with a search for lower electronic states. This is one step at one site of one model, and another mechanism can be lower. The energies have no vibrations, tunnelling or temperature.", "known_errors": "Against 10 measured activation energies of H₂'s reaction with dangling bonds and of the H's loss, with zero-point terms, HSE06 was 0.35 eV off on average (16% of their size). That missed our marks, but beat predicting no change between like cases. The others' mean misses were: HISS 0.36 eV (17%), r²SCAN 0.39 eV (18%). At the Si and Ge of a channel, its barriers counted from H₂ in the gas were on average 0.33 eV too low (21%), and its energies to free an H atom 0.48 eV too high (18%). Some of the measured barriers count from H₂ dissolved in the oxide, which could move that first error by 0.1 eV (6%) either way. Those are all in Si, SiGe, SiC or SiO₂, and no other material's, passivant's or step's energy was checked. In 162 cases drawn at random, a wider search from another seed found a top over 0.1 eV lower in r²SCAN for 11, by up to 1.05 eV (65% of its barrier). In 124 cases, VASP's r²SCAN barrier on the same structures differed by 0.01 eV on average (0.9%). A site alone was relaxed once from the clean stack's structure, with no search for lower forms. ", "notes": ["In HSE06 and r²SCAN the step between the relaxed ends differs from its name, as Si110–O232 is bonded at both ends.", "In HSE06 and r²SCAN the H that is given off ends bonded to Si112, and not as a free atom.", "In HSE06, HISS, LC-ωPBE, r²SCAN, r²SCAN+rVV10 and RPBE the start has an electron in the stack's own bands, or on atoms further from the site. Its energy then may depend on this thin cell, so no barrier or reaction energy uses it."], "conventions": "The reaction energy is the end's less the start's. Each is this route's own local minimum, with the reactants or the products side by side, and their lowest form can lie well under it. Atoms keep their numbers in the clean stack, but for added ones and the site's own H, which follow those, and z runs across the layers. Each near atom is given in one periodic image, so a bond may cross the cell's edge. An IAO charge is an atom's charge in our DFT code's intrinsic atomic orbitals.", "bonds_in_HSE06": {"broken": ["Si109–Si112", "O232–H234"], "formed": ["Si112–H234"]}, "reverse_barrier_eV": {"HSE06": 0.96, "HISS": 1.1, "LC-ωPBE": 1.15, "r²SCAN": 0.97, "r²SCAN+rVV10": 0.96, "RPBE": 0.88}, "eV over the neutral dangling bond alone and H₂O in the gas": {"top": {"HSE06": 0.95, "HISS": 1.05, "LC-ωPBE": 1.09, "r²SCAN": 0.68, "r²SCAN+rVV10": 0.48, "RPBE": 1.22}, "end": {"HSE06": -0.01, "HISS": -0.05, "LC-ωPBE": -0.05, "r²SCAN": -0.29, "r²SCAN+rVV10": -0.48, "RPBE": 0.34}}, "paths": {"HSE06": {"distance_along_it_angstrom": [0.0, 1.67, 3.1, 4.37, 6.32, 8.13, 9.78], "uncorrected_energy_eV": [0.0, 0.05, 0.97, 0.22, 0.19, 0.2, 0.01], "lengths_angstrom": {"Si109–Si112": [2.39, 2.39, 2.38, 2.41, 2.67, 2.45, 2.71], "Si110–O232": [1.86, 1.86, 1.73, 1.65, 1.65, 1.65, 1.65], "Si112–H234": [3.8, 3.82, 3.07, 2.73, 2.12, 1.78, 1.51], "O232–H234": [1.01, 1.0, 1.33, 2.29, 3.61, 4.4, 4.36]}}, "r²SCAN": {"distance_along_it_angstrom": [0.0, 1.44, 2.86, 4.02, 5.27, 6.77, 7.99], "uncorrected_energy_eV": [0.0, 0.07, 0.85, 0.08, 0.08, -0.03, -0.12], "lengths_angstrom": {"Si109–Si112": [2.39, 2.38, 2.38, 2.42, 2.67, 2.5, 2.7], "Si110–O232": [1.87, 1.92, 1.74, 1.65, 1.66, 1.65, 1.65], "Si112–H234": [3.79, 3.79, 3.08, 2.7, 2.17, 1.56, 1.51], "O232–H234": [1.01, 0.99, 1.32, 2.3, 2.95, 3.46, 4.34]}}}, "hydrogen's_vibrations_in_r²SCAN": {"moving_atoms_with_all_others_held": ["H234"], "harmonic_modes_per_cm": {"start": [847, 1349, 2780], "top": ["1047i", 615, 955], "end": [455, 874, 1971]}, "zero_point_energy_to_add_eV": {"barrier": {"H": -0.211, "D": -0.149}, "reverse_barrier": {"H": -0.107, "D": -0.076}, "reaction_energy": {"H": -0.104, "D": -0.073}}}, "rates": {"about": "Estimates as (kT/h) exp(−barrier/kT), with any zero-point term above, and with no entropy or tunnelling. They are for atoms that already lie as at that end, so the supply of a reactant isn't in them. A barrier under 0.15 eV has none, nor has a path with no top between its ends, or an end that is held or that lies over a dip. The isotope ratio is from the harmonic partition functions of the modes above. An error of 0.1 eV is a factor of 18 at 125 °C, and of 6 at 400 °C.", "reverse at 125 °C": {"log10_per_second": {"HSE06": 2.1, "HISS": 0.3, "LC-ωPBE": -0.3, "r²SCAN": 2.0, "r²SCAN+rVV10": 2.1, "RPBE": 3.1}, "spread_in_decades": 3.4, "rate_over_that_with_D_for_every_moving_H": 2.6}, "reverse at 400 °C": {"log10_per_second": {"HSE06": 6.8, "HISS": 5.7, "LC-ωPBE": 5.3, "r²SCAN": 6.7, "r²SCAN+rVV10": 6.8, "RPBE": 7.4}, "spread_in_decades": 2.1, "rate_over_that_with_D_for_every_moving_H": 1.9}}, "electrons_in_HSE06": {"gap of Si, eV": 1.13, "start": {"iao_charges": {"O232": -0.66, "H233": 0.42, "H234": 0.4, "Si110": 0.31}, "hirshfeld_spins": {"Si110": 0.04, "Si102": 0.02, "Si100": 0.02, "Si99": 0.02}}, "top": {"iao_charges": {"O232": -0.7, "H233": 0.41, "H234": 0.14, "Si110": 0.4}, "hirshfeld_spins": {"H234": 0.23, "Si109": 0.15, "O232": 0.12, "Si100": 0.06}, "localised orbitals over the valence edge of Si": [{"eV": 0.42, "spin": "up", "filling": 1.0, "largest_shares": {"H234": 0.25, "Si109": 0.08, "O232": 0.08, "Si100": 0.07}}]}, "end": {"iao_charges": {"O232": -0.83, "H233": 0.4, "H234": -0.1, "Si110": 0.52}, "hirshfeld_spins": {"Si109": 0.34, "Si112": 0.15, "H234": 0.08, "Si100": 0.07}, "localised orbitals over the valence edge of Si": [{"eV": 0.13, "spin": "up", "filling": 1.0, "largest_shares": {"Si109": 0.25, "H234": 0.09, "Si112": 0.08, "Si100": 0.07}}]}}, "ends_in_HSE06": {"start": [{"atom": "O232", "bonds_angstrom": {"H233": 0.981, "H234": 1.006, "Si110": 1.857}, "bond_angles_degrees": [108.9, 118.4, 125.4]}, {"atom": "H233", "bonds_angstrom": {"O232": 0.981}}, {"atom": "H234", "bonds_angstrom": {"O232": 1.006}}, {"atom": "Si110", "bonds_angstrom": {"O232": 1.857, "Si120": 2.339, "Si99": 2.354, "Si111": 2.355}, "bond_angles_degrees": [102.3, 107.9, 109.6, 110.3, 112.4, 113.6]}], "end": [{"atom": "O232", "bonds_angstrom": {"H233": 0.962, "Si110": 1.65}, "bond_angles_degrees": [121.9]}, {"atom": "H233", "bonds_angstrom": {"O232": 0.962}}, {"atom": "H234", "bonds_angstrom": {"Si112": 1.513}}, {"atom": "Si110", "bonds_angstrom": {"O232": 1.65, "Si111": 2.353, "Si120": 2.36, "Si99": 2.384}, "bond_angles_degrees": [104.7, 106.6, 106.8, 111.9, 112.4, 113.7]}]}, "near_atoms_in_HSE06_angstrom": {"start": {"H234": [0.59, 1.32, 0.69], "O232": [1.32, 0.63, 0.71], "H233": [1.53, 0.41, 1.64], "Si109": [-1.72, -1.36, -0.59], "O197": [-0.85, -1.62, 0.79], "Si110": [2.52, 0.59, -0.7], "O186": [-0.46, 2.59, 0.64], "Si99": [1.1, 0.55, -2.58], "Si112": [-2.9, 0.71, -0.69], "Si119": [-1.45, 2.56, -0.77], "Si154": [0.08, -2.55, 1.73], "O227": [1.45, -2.88, 0.92], "O222": [0.27, -1.71, 3.09], "Si97": [-0.19, 2.51, -2.68], "O223": [1.36, 0.51, 3.57], "Si157": [0.28, 3.74, 1.57], "Si111": [3.79, -1.39, -0.6], "O182": [0.89, 2.96, 2.84], "O161": [-3.94, 1.15, 0.52], "Si156": [0.41, -0.63, 4.28], "Si118": [-3.16, -3.19, -0.69], "Si120": [3.82, 2.54, -0.61], "O226": [1.44, 4.4, 0.7], "Si136": [1.7, 2.08, 3.9], "O170": [4.74, -1.45, 0.75], "O193": [-4.03, -3.05, 0.71], "O177": [-4.46, -1.28, 2.69], "O179": [4.72, 2.52, 0.78], "O229": [3.3, 2.31, 3.75], "Si155": [-5.12, -2.32, 1.64]}, "top, those over 0.1 Å from the start": {"H234": [0.0, 0.0, 0.0], "O232": [1.17, 0.41, 0.47], "H233": [1.31, 0.29, 1.43], "Si109": [-1.57, -1.23, -0.49], "O197": [-0.99, -1.84, 0.95], "O186": [-0.68, 2.7, 0.66], "Si154": [0.1, -2.64, 1.83], "Si118": [-3.06, -3.09, -0.68]}, "end, those over 0.1 Å from the start": {"H234": [-2.88, -0.27, 0.62], "O232": [1.4, 0.52, 0.7], "H233": [1.68, 0.36, 1.61], "Si109": [-1.59, -1.48, -0.74], "O197": [-0.8, -1.67, 0.68], "Si110": [2.49, 0.56, -0.54], "O186": [-0.73, 2.73, 0.79], "Si112": [-3.11, 0.75, -0.48], "Si119": [-1.55, 2.51, -0.63], "Si97": [-0.26, 2.45, -2.56], "O223": [1.4, 0.52, 3.67], "O161": [-4.38, 1.52, 0.24], "O226": [1.36, 4.34, 0.68], "O193": [-3.94, -3.02, 0.71], "O179": [4.52, 2.9, 0.87]}}, "other_routes_in_r²SCAN": ["Its top lies 0.26 eV over the given one's, and in it Si110–O232 doesn't change as named.", "Its top lies 0.00 eV over the given one's, and in it Si110–Si120 also breaks and Si110–O232 doesn't change as named.", "Its top lies 0.01 eV over the given one's, and in it Si110–O232 doesn't change as named.", "Its top lies 0.31 eV over the given one's, and in it Si110–O232 doesn't change as named."], "run_times": ["r²SCAN relaxation in our DFT code (231 atoms): 48 s on 16 vCPUs (AMD EPYC).", "r²SCAN single point with a search for lower states in our DFT code, 2 runs (230 to 231 atoms): 91 to 181 s each on 16 vCPUs (AMD EPYC, Intel Xeon).", "sketches of the reaction's routes from a model of springs: 6 s on 2 vCPUs (AMD EPYC).", "searches for saddles and their ends with a learned potential, and not DFT (233 atoms): 99 s on one shared H100.", "r²SCAN single point in our DFT code, 8 runs (233 atoms): 50 to 121 s each on 16 vCPUs (AMD EPYC, Intel Xeon).", "r²SCAN relaxation of a reaction's end in our DFT code, 16 runs (230 to 233 atoms): 91 to 671 s each on 16 vCPUs (AMD EPYC, Intel Xeon).", "search of the reaction's routes with the learned potential PET-MAD (233 atoms): 687 s on 16 vCPUs (Intel Xeon).", "r²SCAN elastic band in our DFT code, 3 runs (233 atoms): 3,234 to 10,956 s each on 16 vCPUs (AMD EPYC, Intel Xeon).", "r²SCAN elastic band in our DFT code, 2 runs (233 atoms): 88 to 94 s each on one H100.", "r²SCAN single point with a search for lower states in our DFT code, 3 runs (233 atoms): 12 to 14 s each on one H100.", "HSE06 relaxation in our DFT code (231 atoms): 241 s on 16 vCPUs (AMD EPYC).", "HSE06 single point with a search for lower states in our DFT code, 4 runs (231 to 233 atoms): 35 to 40 s each on one H100.", "HSE06 relaxation of a reaction's end in our DFT code (233 atoms): 1,233 s on 16 vCPUs (AMD EPYC 9755).", "HSE06 relaxation of a reaction's end in our DFT code (233 atoms): 19 s on one H100.", "HSE06 elastic band in our DFT code (233 atoms): 239 s on one H100.", "HSE06 relaxation of a reaction's end in our DFT code (230 atoms): 21 s on one H200.", "HSE06 single point with a search for lower states in our DFT code (230 atoms): 27 s on one H200.", "HISS single point with a search for lower states in our DFT code, 4 runs (231 to 233 atoms): 45 to 59 s each on one H100.", "HISS single point with a search for lower states in our DFT code (230 atoms): 49 s on one H200.", "RPBE single point with a search for lower states in our DFT code, 3 runs (233 atoms): 11 to 12 s each on one H100.", "RPBE single point with a search for lower states in our DFT code, 2 runs (230 to 231 atoms): 56 to 110 s each on 16 vCPUs (AMD EPYC, Intel Xeon).", "r²SCAN+rVV10 single point with a search for lower states in our DFT code, 3 runs (233 atoms): 13 to 14 s each on one H100.", "r²SCAN+rVV10 single point with a search for lower states in our DFT code, 2 runs (230 to 231 atoms): 77 to 193 s each on 16 vCPUs (AMD EPYC, Intel Xeon).", "LC-ωPBE single point with a search for lower states in our DFT code, 4 runs (231 to 233 atoms): 69 to 143 s each on one H100.", "LC-ωPBE single point with a search for lower states in our DFT code (230 atoms): 70 s on one H200.", "r²SCAN displacements of hydrogen in our DFT code, 3 runs (233 atoms): 252 to 405 s each on 16 vCPUs (AMD EPYC, Intel Xeon 6975P-C)."]}